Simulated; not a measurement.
{"formula": "Mo6Mn6P7", "space_group": "P-6", "property": "relaxed structure and formation energy", "method": {"name": "r²SCAN", "program": "dft", "known_error": "On magnetic metals in our tests, it missed measured formation enthalpies by 0.08 eV per atom and volumes by 2% on average. Its competing phases and elements may have used any of our builds. Put on one zero, their energies agreed within 0.13 meV per atom in nine of ten, but about one magnetic run in fifty ended in another state."}, "notes": ["A learned potential took the relaxation's first steps, and DFT finished it. No distortion of lower symmetry was looked for, except any that an order of spins or orbitals brings, so the crystal may be unstable against one.", "The hull is built from a list of measured and predicted phases of these elements, in the same method. Most of those were relaxed by a learned potential and then loosely by DFT, which in a few left the potential's cell as it was.", "In our tests the cohesive energies of 22 transition metals missed by 0.4 eV per atom on average, and a compound carries its elements' errors in proportion.", "The states at the Fermi level are averaged over about 0.1 eV.", "A label such as Mo1 counts that element's sites, in the structure's order.", "The formation energy is relative to bcc Mo, antiferromagnetic δ-Mn (lower in r²SCAN than its usual form) and black P (measured enthalpies usually start from red P or else from white P, which lies higher).", "Our list of phases has no other structure of this formula, so none was compared.", "r²SCAN can give a metal moments that are too large, or that the real one lacks, and can choose the wrong order."], "caution": "Some of these results are doubtful; see the notes after them.", "structure": {"cell": {"a": 9.462, "c": 3.364}, "sites": [["Mo", "3j", 0.1347, 0.498, 0], ["Mo", "3k", 0.5026, 0.364, 0.5], ["Mn", "3j", 0.0171, 0.7646, 0], ["Mn", "3k", 0.2198, 0.0157, 0.5], ["P", "1a", 0, 0, 0], ["P", "3j", 0.4446, 0.1532, 0], ["P", "3k", 0.1553, 0.7031, 0.5]], "relaxed_in": "r²SCAN", "before_relaxation": {"source": "a calculated one from the Materials Project", "space_group": "P-6", "cell": {"a": 9.385, "c": 3.31}, "sites": [["Mo", "3j", 0.1317, 0.5093, 0], ["Mo", "3k", 0.5074, 0.3654, 0.5], ["Mn", "3j", 0.0171, 0.7584, 0], ["Mn", "3k", 0.205, 0.0137, 0.5], ["P", "1a", 0, 0, 0], ["P", "3j", 0.4299, 0.1501, 0], ["P", "3k", 0.159, 0.7199, 0.5]]}}, "values": {"formation_energy_eV_per_atom": -0.564, "energy_above_hull_meV_per_atom": 0, "cohesive_energy_eV_per_atom": 4.61, "band_gap_eV": 0.0, "states_at_fermi_level_per_eV_per_atom": 0.39, "unenhanced_sommerfeld_coefficient_mJ_per_K2_per_mol_of_atoms": 0.92, "density_g_per_cm3": 7.15, "volume_Å3_per_atom": 13.73, "magnetic_order": "antiferromagnetic", "kind_of_order_is_decided_in_this_method": true, "net_moment_μB_per_formula_unit": 0.0, "dimensions_of_bonding": 3, "is_polar": false, "nearest_neighbours_Å": {"Mn–P": 2.31, "Mo–P": 2.43}, "neighbours": {"Mo1": "5 P (1 at 2.43, 2 at 2.46 and 2 at 2.50 Å), 4 Mn (1 at 2.92, 2 at 2.94 and 1 at 3.23 Å) and 6 Mo (2 at 3.04, 2 at 3.08 and 2 at 3.36 Å)", "Mo2": "5 P (2 at 2.45, 1 at 2.47 and 2 at 2.53 Å), 3 Mn (2 at 2.77 and 1 at 3.03 Å) and 6 Mo (2 at 2.97, 2 at 3.08 and 2 at 3.36 Å)", "Mn1": "4 P (1 at 2.31, 2 at 2.37 and 1 at 2.58 Å), 4 Mn (2 at 2.75 and 2 at 2.76 Å) and 4 Mo (2 at 2.77, 1 at 2.92 and 1 at 3.23 Å) [MnP₄ tetrahedron, uneven bonds, angles 90 to 123°]", "Mn2": "5 P (2 at 2.51, 2 at 2.62 and 1 at 2.70 Å), 4 Mn (2 at 2.75 and 2 at 2.76 Å) and 3 Mo (2 at 2.94 and 1 at 3.03 Å)", "P1": "9 Mn (3 at 2.31 and 6 at 2.62 Å)", "P2": "5 Mo (1 at 2.43, 2 at 2.45 and 2 at 2.53 Å) and 3 Mn (2 at 2.51 and 1 at 2.58 Å)", "P3": "3 Mn (2 at 2.37 and 1 at 2.70 Å) and 5 Mo (2 at 2.46, 1 at 2.47 and 2 at 2.50 Å)"}, "lowest_mixture_of_other_formulas": [{"formula": "Mn2P", "space_group": "Pnma", "share_of_atoms": 0.474, "formation_energy_eV_per_atom": -0.553, "structure_is_by_analogy": true}, {"formula": "MoP", "space_group": "P-6m2", "share_of_atoms": 0.316, "formation_energy_eV_per_atom": -0.709, "structure_is_from": "the Materials Project"}, {"formula": "Mo3P", "space_group": "I-42m", "share_of_atoms": 0.21, "formation_energy_eV_per_atom": -0.357, "structure_is_from": "the Materials Project"}], "energy_above_that_mixture_meV_per_atom": -3}, "notes_on_the_results": {"notes": ["Through its 5 P, each Mo shares edges with 6 Mo and 4 Mn, and corners with 8 Mo (Mo–P–Mo 129 to 137°) and 7 Mn. Through its 4 P, Mn1 shares edges with 4 Mo and 4 Mn, and corners with 7 Mo and 6 Mn (Mn–P–Mn 90 to 140°). Through its 5 P, Mn2 shares edges with 4 Mo and 8 Mn, and corners with 7 Mo and 6 Mn (Mn–P–Mn 135 to 140°).", "The Mn₂P in the mixture lies 18 meV per atom below a measured form, which is in space group P-62m (COD 1539073).", "In its magnetic order, a distortion shifts atoms by up to 0.02 Å, which is averaged out in the structure that is given."]}, "run_times": {"relaxation_and_ground_state": ["The learned potential PET-OMat, first guess at the structure, which DFT may not use (19 atoms): 8 s on 4 vCPUs (AMD EPYC).", "r²SCAN single point (19 atoms, 63 k-points, spin-polarised): 30 s on 4 vCPUs (AMD EPYC).", "r²SCAN single point, 36 runs (spin-polarised): from 13 s (19 atoms, 300 k-points, light settings) to 2.4 min (38 atoms, 150 k-points, light settings) on 16 vCPUs (AMD EPYC), summing to 27 min.", "r²SCAN relaxation, 7 runs (spin-polarised): from 18 s (19 atoms, 176 k-points, 6 steps) to 2.1 min (38 atoms, 84 k-points, 5 steps) on 16 vCPUs (AMD EPYC), summing to 7.3 min.", "r²SCAN single point with band energies (38 atoms, 176 k-points, bands at 148 k-points, spin-polarised): 4.0 min on 16 vCPUs (AMD EPYC).", "Together these used 10 vCPU-hours."]}}